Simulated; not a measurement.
{"formula": "PdRhTe", "space_group": "P2_1/m", "property": "electric field gradients and quadrupole couplings", "method": {"name": "r²SCAN", "program": "our DFT code", "known_error": "In our tests on 74 crystals, 83 quadrupole couplings of various elements lay typically 10% from the measured ones, and within 25% four times in five, though small ones can be far off."}, "notes": ["The gradients are for atoms at rest. Vzz is the tensor's principal value of largest size. A coupling is the size of eQVzz/h, for the isotope's tabulated quadrupole moment Q (Stone, IAEA, INDC(NDS)-0833, 2021).", "Spin–orbit coupling is left out, which can move the gradients at and beside Te. In our tests it moved some heavy elements' by next to nothing, and Bi's in Bi₂Se₃ by over half.", "The gradient at Pd is what is left of large parts that cancel. In our repeats of gradients over 0.3 × 10²¹ V/m² that passed our other checks, our DFT code's and VASP's sizes differed by over a quarter at 3 of 36 sites of Pd and 12 of 55 of Pt."], "caution": "Some of these results are doubtful; see the notes after them.", "structure": {"cell": {"a": 4.277, "b": 4.062, "c": 6.231, "beta": 99.37}, "sites": [["Pd", "2e", 0.1539, 0.25, 0.1636], ["Rh", "2e", 0.7386, 0.25, 0.4985], ["Te", "2e", 0.2901, 0.25, 0.7626]], "relaxed_in": "r²SCAN", "starting_structure": "a calculated one from the Alexandria database"}, "values": {"sites": {"Pd": {"Vzz_1e21_V_per_m2": -2.78, "asymmetry": 0.1, "Vzz_axis": "at 28° to its shortest bond (to Te)", "isotope": "105Pd", "quadrupole_coupling_size_MHz": 44.3, "highest_NQR_line_MHz": 13.3}, "Rh": {"Vzz_1e21_V_per_m2": 2.37, "asymmetry": 0.15}, "Te": {"Vzz_1e21_V_per_m2": -11.7, "asymmetry": 0.23}}}, "ground_state": {"method": "r²SCAN", "program": "our DFT code", "energy_above_hull_meV_per_atom": 43, "magnetic_order": "none"}, "notes_on_the_results": {"notes": ["By Löwdin's projections, Pd's d orbitals hold 9.44 electrons, and dxy + dx²−y² − (dxz + dyz)/2 − dz² is +0.02, with z along the axis of Vzz. These counts move charge from anions to cations, so they compare only between sites with like neighbours, and to about 0.03 electron. A positive imbalance makes Vzz more positive, but uneven p orbitals, which aren't counted, often outweigh it.", "At Rh and Te, a coarser mesh of k-points may change the gradient by up to a quarter, or by 0.04 × 10²¹ V/m² where it is small."]}, "run_times": {"this_property": ["Our DFT code, r²SCAN single point with electric field gradients, 2 runs (6 atoms): 15 s (1,760 k-points) and 24 s (3,724 k-points) on 16 vCPUs (AMD EPYC).", "Our DFT code, r²SCAN single point (6 atoms, 792 k-points): 46 s on 4 vCPUs (Intel Xeon).", "Together these used 13 vCPU-minutes."]}}